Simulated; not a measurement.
{"formula": "Ti2Nb2VB6", "space_group": "Cmmm", "property": "Bader charges", "method": {"name": "r²SCAN, with Bader's analysis of the density", "program": "our DFT code", "known_error": "In our tests on over 100 crystals, our DFT code's and VASP's mean charges of an element differed by 0.01 e in the median, and by about 0.3 e at most, in perchlorates, where our DFT code's match a calculation with all the electrons."}, "notes": ["Sites are numbered by element in the order of the structure's list, and are given only where an element's atoms differ by 0.05 e or more.", "A Bader charge is not an oxidation state: in a salt it's usually smaller, and in an alloy it also counts how the atoms share the space.", "Our own script averages the atoms' charges, and gives any maximum of the density on a bond between two like atoms of a non-metal or metalloid to those atoms.", "Electrons between the atoms, as in an electride, count as an atom's unless the density has a maximum there."], "structure": {"cell": {"a": 3.07, "b": 22.39, "c": 3.236}, "sites": [["Ti", "4i", 0, 0.3051, 0], ["Nb", "4j", 0, 0.1136, 0.5], ["V", "2c", 0.5, 0, 0.5], ["B", "4i", 0, 0.0384, 0], ["B", "4i", 0, 0.4204, 0], ["B", "4j", 0, 0.2284, 0.5]], "relaxed_in": "r²SCAN", "starting_structure": "a calculated one from the Open Quantum Materials Database"}, "values": {"mean_charges_e": {"Ti": 1.4, "Nb": 0.92, "V": 1.3, "B": -0.99}, "charges_of_unlike_sites_e": {"B1": -0.72, "B2": -1.03, "B3": -1.21}, "mean_basin_volumes_Å3": {"Ti": 9.1, "Nb": 13.6, "V": 8.7, "B": 9.5}}, "ground_state": {"method": "r²SCAN", "program": "our DFT code", "energy_above_hull_meV_per_atom": 104, "magnetic_order": "none"}, "run_times": {"this_property": ["Our DFT code, r²SCAN single point with Bader charges (11 atoms, 960 k-points): 15 s on 16 vCPUs (Intel Xeon)."]}}